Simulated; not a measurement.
{"formula": "K2Be2AmF8", "space_group": "R-3m", "property": "band gap", "method": {"name": "HSE06, without phonons or spin–orbit coupling", "program": "our DFT code", "known_error": "We have no test on such magnets, and in our tests on four magnetic dioxides of actinides HSE06 missed the measured gap by 0.3 eV on average."}, "notes": ["The least direct gap is taken within one spin.", "With americium this gap may depend on the code: in our one test, of its diiodide, VASP's was 0.4 eV narrower than our DFT code's.", "Spin–orbit coupling, which is left out, splits the 5f bands of americium, and may change this gap markedly.", "HSE06 with spin–orbit coupling isn't set up here for magnets.", "Coordinates of k are in the reciprocal axes of the conventional cell.", "The remaining notes are on the crystal's structure and ground state.", "Nearly all the compounds of Am from which the hull is built are copies of like elements' compounds, so a missing competing phase is likelier than usual.", "In our tests against measurement, r²SCAN bound trivalent americium too weakly, by about 0.8 eV for each Am atom, and tetravalent by 0.4. So it can make americium divalent where it really isn't.", "r²SCAN puts the filled 5f levels of americium too high and the empty ones too low, so the real gap may be much wider than r²SCAN's, as it was by 1.5 to 2 eV in our tests of three dioxides.", "The ground state's two gaps alone don't show whether spin–orbit coupling has inverted the bands.", "r²SCAN can choose the wrong magnetic order, or give one to a crystal that really has none."], "caution": "The crystal's structure or ground state is in some doubt; see the notes after the results.", "structure": {"cell": {"a": 5.393, "c": 20.58}, "sites": [["K", "6c", 0, 0, 0.2025], ["Be", "6c", 0, 0, 0.4042], ["Am", "3a", 0, 0, 0], ["F", "6c", 0, 0, 0.329], ["F", "18h", 0.1566, 0.8434, 0.5711]], "relaxed_in": "r²SCAN", "starting_structure": "a guess, made by putting other elements into another crystal's structure, with its cell estimated from like compounds, by learned potentials and a fit to DFT's volumes"}, "values": {"band_gap_eV": 2.46, "gap_type": "indirect, but nearly direct", "valence_top_at": "zone-boundary point k = (0.5, 0, 0.5)", "conduction_bottom_at": "Γ", "least_direct_gap_eV": 2.48, "least_direct_gap_at": "Γ", "band_gap_with_spin_orbit_eV": null}, "ground_state": {"method": "r²SCAN", "program": "our DFT code", "energy_above_hull_meV_per_atom": 0, "band_gap_eV": 0.86, "band_gap_with_spin_orbit_eV": 0.35, "magnetic_order": "ferromagnetic", "kind_of_order_is_decided_in_this_method": false}, "notes_on_the_results": {"notes": ["Both edges belong to the majority spin.", "The remaining notes are on the crystal's structure and ground state.", "The magnetic order is undecided, since the lowest states are too close to rank with confidence.", "The gap depends on the order: in r²SCAN and on the same k-points, another state, with opposed spins and no net moment, has a gap that is 0.15 eV wider."]}, "run_times": {"this_property": ["Our DFT code, HSE06 single point with band energies (13 atoms, 49 k-points, bands at 3 k-points, spin-polarised): 92 s on 16 vCPUs (Intel Xeon)."]}}